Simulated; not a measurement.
{"material": "amorphous Sn₁₄As₅Se₇₂Te₉", "nominal_atomic_percent": {"As": 5.0, "Se": 72.0, "Sn": 14.0, "Te": 9.0}, "how_its_cells_were_made": "A learned potential (a NEP) cooled 6 melts of about 100 atoms (starting temperature 1200 K) at 0.7 K/ps, under 0.3 GPa, and another, PET-MAD, annealed them. VASP, in r²SCAN+rVV10 without spin, then relaxed each glass's atoms and volume at 0 K. The melts were cooled under a load, which was chosen to bring six trial glasses near their measured densities. So fast a quench leaves more disorder than a real glass has, and the composition may really crystallise or unmix.", "cell": "Number 6 of 6. One cell's values scatter about the glass's.", "atoms_in_the_cell": {"As": 6, "Se": 73, "Sn": 14, "Te": 9}, "structure": {"method": "A learned potential's quench, last relaxed in r²SCAN+rVV10 by our DFT code.", "cubic_cell_side_angstrom": 14.753, "positions_angstrom": {"As": [[2.11, 7.07, 7.32], [11.4, 1.48, 7.67], [2.19, 4.6, 0.81], [0.81, 10.28, 1.37], [5.47, 7.54, 12.32], [4.62, 0.87, 4.88]], "Se": [[1.84, 10.27, 3.56], [11.39, 8.64, 7.4], [0.85, 6.52, 1.52], [8.0, 0.16, 5.19], [8.45, 6.59, 8.49], [2.73, 12.17, 9.87], [0.19, 10.68, 7.37], [1.13, 4.14, 13.48], [6.14, 3.63, 6.62], [10.1, 14.19, 8.12], [2.74, 9.7, 14.74], [6.82, 3.63, 4.34], [12.65, 14.73, 10.4], [8.51, 9.5, 12.42], [11.15, 12.56, 6.76], [11.15, 13.56, 2.34], [10.34, 5.27, 2.83], [13.34, 12.49, 10.42], [3.07, 14.51, 3.44], [10.75, 0.02, 14.18], [4.93, 5.39, 13.34], [0.75, 7.09, 9.34], [8.2, 4.12, 12.01], [11.51, 1.67, 5.26], [7.15, 0.25, 1.81], [1.51, 8.23, 13.4], [12.29, 10.3, 4.43], [14.62, 1.88, 7.91], [7.41, 2.04, 11.22], [6.43, 8.2, 0.65], [5.14, 8.47, 4.31], [3.88, 0.03, 14.08], [8.48, 8.2, 1.78], [0.39, 0.59, 13.58], [6.23, 14.66, 8.77], [11.66, 11.14, 11.76], [4.76, 7.0, 10.01], [4.81, 11.51, 1.92], [4.72, 12.12, 6.11], [5.15, 11.52, 12.57], [9.68, 8.4, 5.83], [5.65, 13.8, 12.87], [4.34, 6.33, 3.85], [10.72, 6.48, 13.38], [9.55, 2.96, 8.09], [12.08, 4.96, 6.25], [4.82, 2.8, 3.39], [1.04, 2.82, 1.97], [8.48, 11.32, 7.93], [8.12, 11.19, 4.05], [2.43, 4.75, 6.87], [12.09, 9.99, 0.36], [3.37, 5.11, 10.07], [14.12, 5.19, 9.25], [0.68, 9.79, 11.78], [9.45, 0.93, 10.75], [12.7, 2.67, 1.44], [12.37, 5.35, 3.92], [0.32, 7.4, 5.7], [2.34, 0.48, 10.38], [7.82, 7.38, 11.71], [12.13, 3.33, 12.18], [5.08, 3.46, 9.77], [14.45, 13.82, 4.75], [0.7, 12.66, 1.25], [8.67, 11.66, 0.12], [2.82, 1.31, 6.45], [10.58, 7.19, 9.18], [3.05, 9.89, 9.47], [1.39, 3.63, 4.21], [12.86, 6.69, 14.42], [6.76, 10.95, 9.49], [5.96, 8.19, 6.51]], "Sn": [[12.74, 0.91, 12.78], [9.94, 8.71, 14.45], [11.86, 13.96, 4.75], [8.66, 12.98, 2.34], [6.29, 10.72, 14.75], [14.63, 11.27, 4.88], [1.74, 6.23, 3.9], [13.38, 4.2, 14.21], [4.06, 1.31, 8.7], [4.98, 10.21, 7.8], [7.57, 1.54, 7.3], [14.57, 4.22, 6.75], [7.26, 12.6, 6.03], [4.79, 14.02, 1.59]], "Te": [[0.2, 12.8, 13.44], [7.14, 4.56, 14.25], [13.07, 9.21, 10.97], [10.19, 2.96, 1.54], [0.84, 12.98, 8.24], [9.4, 13.7, 12.31], [0.95, 2.73, 10.06], [12.42, 8.61, 2.51], [9.07, 5.95, 6.05]]}}, "density": {"method": "The volume that VASP's r²SCAN+rVV10 gave after the learned potential's quench.", "known_error": "It was about 4% under the measured density in 32 chalcogenide glasses and films.", "g_per_cm3": 4.67}, "thermal_conductivity": {"method": "Calculated by the harmonic theory of Allen and Feldman, in r²SCAN+rVV10 without spin, by our plane-wave PAW DFT code. That relaxed the cell's atoms again at its volume, to 0.003 eV/Å, and found its force constants by perturbation theory, at 300 eV and Γ. They were interpolated to 4×4×4 wavevectors, with the long-ranged forces of the Born charges. A mode's diffusivity sums its couplings to the others by the heat flux, and we gave that sum's delta function a Gaussian's standard deviation of 0.32 meV, which is four spacings of the lower half of the modes. The modes have Bose–Einstein statistics, and the structure is frozen at every temperature. Anharmonicity, the long free paths of sound waves, any electrons' heat and a film's interfaces are left out.", "known_error": "It usually reads low, and it failed its check on changes. For about 35 chalcogenide glasses and films at room temperature, it gave a median of about 0.75 of the measured value, and 0.6 to 1.15 for eight in ten. Most bulk selenides read about 0.7, as did Ge₂Sb₂Te₅, the best-measured film, while one laboratory's films and two Te-rich glasses mostly read high. It followed the changes among bulk Ge–Ga–Se glasses, but among like tellurides it did worse than assuming none. Other temperatures are unchecked, and many such glasses soften or crystallise below 600 K.", "at_300_k_w_per_m_k": 0.116, "along_x_y_and_z_at_300_k_w_per_m_k": [0.118, 0.113, 0.118], "by_temperature_w_per_m_k": {"100 K": 0.107, "150 K": 0.112, "200 K": 0.115, "250 K": 0.116, "300 K": 0.116, "400 K": 0.117, "500 K": 0.117, "600 K": 0.118}}, "dielectric_response": {"method": "Perturbation theory in r²SCAN+rVV10 by our DFT code, on one shifted k-point, with the ions' part from the harmonic modes at Γ. One soft mode can dominate that part in a cell.", "known_error": "These weren't checked against measurements, and defect levels in a quenched cell's gap can inflate them. In 99 chalcogenide cells the electronic constant was a median 6% above that of a method in VASP, and the static one 9%. In this cell, the program warned that the k-points may be too few for this response.", "electronic_dielectric_constant": 8.46, "static_dielectric_constant": 13.0, "mean_born_charges_e": {"As": 1.47, "Se": -0.73, "Sn": 2.83, "Te": 0.56}}, "run_times": ["r²SCAN+rVV10 relaxation, perturbation theory with a field and Allen–Feldman sums in our DFT code (102 atoms): 2,862 s on 16 vCPUs (AMD EPYC)."]}